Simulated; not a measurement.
{"property": "adsorption energy beyond DFT", "adsorbate": "SiMe3(OMe)", "adsorbate_name": "methoxytrimethylsilane", "adsorbate_formula": "C4H12OSi", "surface": "bare TiN(100)", "series": ["Adsorption of trimethylsilyl compounds, Me3SiX, on bare TiN(100), changing the group X", "Adsorption of SiMe3(OMe) on the bare (100) faces of cubic nitrides and carbides, changing the compound", "Adsorption of SiMe3(OMe) on the metals, nitrides and oxides that meet in selective deposition, changing the surface"], "definition": "The energy of the slab with one adsorbate, less those of the relaxed clean slab and the free adsorbate, so that a negative one means binding. It has no zero-point, thermal or spin–orbit term.", "slab": "The slab was cut from the bulk crystal, with 4 atomic layers. The lowest 2 are held at the bulk's places. Its cell has 52 Ti and 52 N, and one adsorbate on one side, which is 0.86 per nm².", "structures": "A value beyond DFT is from single points on r²SCAN+rVV10's lattice and structures, and not at its own minimum. The structure with the adsorbate is the lowest found in which it stays whole, from poses that learned potentials proposed. Its O is bonded to 1 Ti of the surface.", "methods": {"RPA": "Exact exchange and the RPA's correlation on PBEsol's orbitals, with PAW, cutoffs of 570 eV for the orbitals and 200 eV for the response, and the DFT code's own corrections for that cutoff and for the mesh. It takes the whole slab, without spin, in a cell 26 Å high, with a shifted 2×2 mesh, and the free adsorbate in a box. The slab has Fermi–Dirac smearing of 0.1 eV.", "the functionals": "Plane-wave PAW DFT, with a dipole correction and Gaussian smearing of 0.2 eV, extrapolated to none. r²SCAN+rVV10 relaxed the slabs at a cutoff of 570 eV with a shifted 2×2 mesh, and their energies are single points with a Γ-centred 3×3 mesh. rev-vdW-DF2 and vdW-DF2 each relaxed the lowest structure and its references again, with no search of its own (so a looser form may be lower in it) and with the slab scaled to its own lattice, at 510 eV (570 for vdW-DF2). The free adsorbate is in a box, at Γ with 0.01 eV of smearing, relaxed from a conformer that the learned potential OrbMol chose. The DFT code's cutoffs are the middle of a smooth edge, and its single points have its search for lower electronic states. The slab's runs have no spin."}, "known_errors": {"beyond DFT": "This sort of face and adsorbate is unchecked against measurements. In tests of convergence alone, a finer mesh or a higher response cutoff moved the RPA by 0.01 eV (1%) on average.", "the functionals": "Against 5 measured energies of small molecules on RuO₂, IrO₂ and TiN, r²SCAN+rVV10 failed our check. It missed them by 0.47 eV on average (41% of their mean), mostly binding too strongly. The other methods' errors in the energies were 31% in rev-vdW-DF2, 17% in vdW-DF2 and 36% in RPBE. None of those adsorbates had Si. Against the RPA on its own structures, on Cu, Ru, Mo and TiN, r²SCAN+rVV10 bound molecules more strongly by 0.42 eV on average (44%, in 38 cases), and atoms and radicals by 0.45 eV (12%, in 17). rev-vdW-DF2 did so by 21% and 13%. In 70 random cases, two searches that were at least as thorough as this one differed by over 0.05 eV in five (by up to 1.2 eV, or about 50%), and in a sixth only one of them found a minimum with the molecule whole. So a lower structure is missed in a few per cent or more. In 25 cases, 1.3 to 2 times the area moved the energy by 0.02 eV on average (1%), and 0.19 at most. On ten metallic faces two more held layers moved CO's and O's energies by 0.06 eV on average (2%), and by 0.13 at most. "}, "adsorption_energy_eV": {"RPA": -0.76, "r²SCAN+rVV10": -1.03, "rev-vdW-DF2": -0.84, "vdW-DF2": -0.71}, "agreement": "All the methods agree on the sign.", "structure": {"about": "In Å, from the slab's nearest atom, with z along the outward normal.", "cell_ang": [[10.77, 0.0, 0.0], [0.0, 10.77, 0.0], [0.0, 0.0, 27.0]], "adsorbate": ["Si -0.44 1.18 3.39", "C -0.53 0.50 5.13", "H -1.08 1.21 5.75", "H 0.44 0.36 5.59", "H -1.07 -0.45 5.16", "C 0.74 2.62 3.37", "H 0.70 3.19 2.44", "H 0.52 3.31 4.19", "H 1.78 2.28 3.50", "C -2.17 1.60 2.84", "H -2.82 1.79 3.70", "H -2.60 0.75 2.30", "H -2.21 2.50 2.22", "C 1.24 -0.82 2.86", "O 0.13 -0.04 2.37", "H 2.18 -0.30 2.67", "H 1.23 -1.77 2.32", "H 1.13 -1.03 3.92"], "nearest_atoms_of_the_slab": ["Ti 0.00 0.00 0.00", "N 0.41 -2.08 0.05", "Ti -2.49 1.66 -0.07", "N -2.90 3.73 0.06", "N -2.08 -0.42 0.06", "N 2.08 0.42 0.05", "Ti 2.49 -1.66 -0.10", "N 1.24 4.56 0.07", "Ti 1.66 2.49 -0.09", "N -0.41 2.08 0.06", "N -4.56 1.24 0.07", "Ti -0.83 4.15 -0.10", "Ti -4.15 -0.83 -0.09", "Ti 0.82 -4.15 -0.09", "N 2.90 -3.73 0.07", "Ti 4.14 0.83 -0.09", "N 4.55 -1.24 0.07", "Ti -4.98 3.31 -0.09", "Ti -1.66 -2.49 -0.09", "N 3.73 2.90 0.07"]}, "run_times": ["the RPA on PBEsol's orbitals, in the DFT code, 2 runs (104 to 122 atoms): 297 to 319 s each on one H200.", "the RPA on PBEsol's orbitals, for the free adsorbate, in the DFT code (18 atoms): 50 s on one H100."]}